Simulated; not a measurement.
{"formula": "K3CdB5O10", "space_group": "P2_1/c", "property": "the band gap as a Kohn–Sham gap plus an explicit derivative discontinuity", "method": {"name": "the GLLB-SC potential, starting from the crystal as relaxed in r²SCAN", "program": "GPAW 26.7.0", "run_in": "GLLB-SC", "in_general": "Kuisma and colleagues' potential (2010) models exact exchange, and jumps when an electron is added. It runs self-consistently on the ground state's structure, in any antiferromagnetic order, without spin–orbit coupling. Against measured gaps (Tran and Blaha's list, 2017), at measured cells, ours err by 0.35 eV without bias for 29 common s–p semiconductors. They average 0.8 eV too high for 19 wide-gap insulators, and 0.9 too low for four copper(I) compounds. GPAW gives the levels and the discontinuity, and our own scripts find the band edges. Any check in JDFTx uses pseudopotentials from an atomic solver of our own, since it can't read GPAW's files."}, "values": {"band_gap_in_GLLB-SC_in_eV": 7.31, "excess_of_the_least_direct_gap_over_the_band_gap_in_GLLB-SC_in_eV": 0.05}, "structure": {"cell": {"a": 7.563, "b": 18.825, "c": 8.364, "beta": 120.75}, "sites": [["K", "4e", 0.1064, 0.0778, 0.132], ["K", "4e", 0.1334, 0.0636, 0.6959], ["K", "4e", 0.3076, 0.7471, 0.0735], ["Cd", "4e", 0.4113, 0.5891, 0.3638], ["B", "4e", 0.0251, 0.1858, 0.3461], ["B", "4e", 0.2748, 0.2178, -0.0123], ["B", "4e", 0.3558, 0.5718, 0.9839], ["B", "4e", 0.3765, 0.565, 0.7007], ["B", "4e", 0.4003, 0.1544, 0.5513], ["O", "4e", 0.07, 0.2415, 0.8836], ["O", "4e", 0.1619, 0.6667, 0.2866], ["O", "4e", 0.1802, 0.1372, 0.4466], ["O", "4e", 0.2748, 0.5462, 0.0815], ["O", "4e", 0.2811, 0.5457, 0.8017], ["O", "4e", 0.3275, 0.5279, 0.5452], ["O", "4e", 0.3057, 0.1477, 0.0033], ["O", "4e", 0.4298, 0.2319, 0.5656], ["O", "4e", 0.5024, 0.6246, 0.0487], ["O", "4e", 0.5067, 0.6226, 0.7608]], "relaxed_in": "r²SCAN", "starting_structure": "a measured one from the Crystallography Open Database"}, "notes_on_the_results": {"notes": ["Band gap in GLLB-SC, by GPAW, on the structure that r²SCAN gave: 7.31 eV, indirect, from a point near k = (0.33, 0, −0.4) to Γ. The least direct gap is 7.37 eV, at Γ. Here k is in the reciprocal axes of the conventional cell.", "The Kohn–Sham levels lie 5.28 eV apart, and the derivative discontinuity raises the empty ones by 2.04 eV.", "Band gap in r²SCAN itself, by our DFT code in the ground state: 4.50 eV, indirect, from a point near k = (0.33, 0, −0.4) to Γ."]}, "run_times": {"this_calculation": ["GPAW, GLLB-SC ground state and band-edge search (76 atoms, 10 k-points): 5.1 h on 16 vCPUs (Intel Xeon)."]}}